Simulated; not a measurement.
{"series": "Zr(N(CH3)2)(Cp)* → Zr(N(CH3)2)* + (Cp)* (Cp is cyclopentadienyl, C5H5), on the clean faces of conductors", "what_changes": "the face", "about": "These values are gathered from the members' own records, and the series may have further members that aren't given here. A pair of members is compared in the methods that have both. The methods disagree on it if two put it in opposite orders, each by more than any stated margin, and it's otherwise too close to tell if one is within that margin. Signs are counted likewise. A percentage is null where the mean size is within the margin. Agreement between methods doesn't show that they're right.", "quantities": [{"quantity": "the reaction's energy, in eV", "methods_and_checks": ["Plane-wave PAW DFT. rev-vdW-DF2 made the structures and vibrations, from starts that learned potentials proposed, and r²SCAN+rVV10, optB88-vdW and RPBE are single points on those structures. optB88-vdW is close kin to rev-vdW-DF2, so their agreement shows little, and RPBE has no dispersion, so it binds large fragments too weakly. A star marks what is adsorbed. Each fragment is alone in its cell on a clean face, where a film that grows is crowded and rough. Energies are electronic, with no zero-point energy unless they say so. Against 9 binding energies of H, O and small molecules on Ru, Rh and Ir, derived from measurements, the mean absolute error was 0.33 eV (29% of the mean size) in rev-vdW-DF2, 0.49 (43%) in r²SCAN+rVV10, 0.33 (29%) in optB88-vdW and 0.29 (25%) in RPBE. In rev-vdW-DF2, all of them were too strong. RPBE's error is mostly that of NH₃ and two alkanes, which it binds too weakly or not at all. In rev-vdW-DF2, 7 differences between them of over 0.2 eV (0.61 on average) were 25% off, and 100% had the right sign. So rev-vdW-DF2 missed our pass mark (0.2 eV and 25%, with differences under 50% off and 85% right in sign). Trends between faces are barely tested. No measured case had a halogen, a precursor or a large ligand, or was on Mo or a compound. In all 26 whole reactions that were checked against tabulated enthalpies (of metal halides, carbonyls and RuO₄), all four methods put the way from the gaseous precursor to the film too far uphill, by a mean 1.6 to 1.9 eV a molecule (47% to 57% of the mean size). Their spread doesn't show this error, and how it's shared among the steps is unknown."], "members": [{"member": "D0₂₃-ZrAl₃(110)", "rev-vdW-DF2": 1.66, "r²SCAN+rVV10": 1.78, "optB88-vdW": 1.64, "RPBE": 1.18}, {"member": "ZrSi₂(021)", "rev-vdW-DF2": 1.09, "r²SCAN+rVV10": 1.13, "optB88-vdW": 1.09, "RPBE": 0.71}], "agreement": {"margin": 0.05, "all methods but RPBE": {"on_each_member's_sign": {"agree": 2, "disagree": 0}, "on_each_pair's_order": {"agree": 1, "disagree": 0}}, "all methods": {"on_each_member's_sign": {"agree": 2, "disagree": 0}, "on_each_pair's_order": {"agree": 1, "disagree": 0}}, "r²SCAN+rVV10 against rev-vdW-DF2": {"on_each_member's_sign": {"agree": 2, "disagree": 0}, "on_each_pair's_order": {"agree": 1, "disagree": 0}, "mean_difference": 0.08, "mean_absolute_difference_as_percent_of_the_mean_size": 5.8, "mean_absolute_difference_in_changes_between_members_as_percent_of_their_mean_size": 14.0}, "optB88-vdW against rev-vdW-DF2": {"on_each_member's_sign": {"agree": 2, "disagree": 0}, "on_each_pair's_order": {"agree": 1, "disagree": 0}, "mean_difference": -0.01, "mean_absolute_difference_as_percent_of_the_mean_size": 0.7, "mean_absolute_difference_in_changes_between_members_as_percent_of_their_mean_size": 3.5}, "RPBE against rev-vdW-DF2": {"on_each_member's_sign": {"agree": 2, "disagree": 0}, "on_each_pair's_order": {"agree": 1, "disagree": 0}, "mean_difference": -0.43, "mean_absolute_difference_as_percent_of_the_mean_size": 31.3, "mean_absolute_difference_in_changes_between_members_as_percent_of_their_mean_size": 17.5}}}, {"quantity": "the barrier, as the rise from the reactants to the highest of them, the top and the products, in eV", "methods_and_checks": ["Plane-wave PAW DFT. rev-vdW-DF2 made the structures and vibrations, from starts that learned potentials proposed, and r²SCAN+rVV10, optB88-vdW and RPBE are single points on those structures. optB88-vdW is close kin to rev-vdW-DF2, so their agreement shows little, and RPBE has no dispersion, so it binds large fragments too weakly. A star marks what is adsorbed. Each fragment is alone in its cell on a clean face, where a film that grows is crowded and rough. Energies are electronic, with no zero-point energy unless they say so. Against 15 barriers of small molecules on Ru, Rh, Ir and NiAl, derived from measurements (three are those of functionals that match molecular beams, one of them RPBE), the mean absolute error was 0.41 eV (46% of the mean size) in rev-vdW-DF2, 0.50 (55%) in r²SCAN+rVV10, 0.35 (39%) in optB88-vdW and 0.16 (18%) in RPBE. On average rev-vdW-DF2 put the 7 from the gas 0.56 eV (77%) too low, the 5 splittings on the surface 0.29 eV (31%) too low and the 3 recombinations 0.28 eV (22%) too high. In rev-vdW-DF2, 29 differences between them of over 0.2 eV (0.87 on average) were 58% off, and 86% had the right sign. So rev-vdW-DF2 missed our pass mark (0.2 eV and 25%, with differences under 50% off and 85% right in sign). RPBE met it. Trends between faces are barely tested. No measured case had a halogen, a precursor or a large ligand, or was on Mo or a silicide. In all 26 whole reactions that were checked against tabulated enthalpies (of metal halides, carbonyls and RuO₄), all four methods put the way from the gaseous precursor to the film too far uphill, by a mean 1.6 to 1.9 eV a molecule (47% to 57% of the mean size). Their spread doesn't show this error, and how it's shared among the steps is unknown."], "members": [{"member": "D0₂₃-ZrAl₃(110)", "rev-vdW-DF2": 2.26, "r²SCAN+rVV10": 2.45, "optB88-vdW": 2.19, "RPBE": 1.8}, {"member": "ZrSi₂(021)", "rev-vdW-DF2": 1.8, "r²SCAN+rVV10": 1.95, "optB88-vdW": 1.76, "RPBE": 1.35}], "agreement": {"margin": 0.05, "all methods but RPBE": {"on_each_member's_sign": {"agree": 2, "disagree": 0}, "on_each_pair's_order": {"agree": 1, "disagree": 0}}, "all methods": {"on_each_member's_sign": {"agree": 2, "disagree": 0}, "on_each_pair's_order": {"agree": 1, "disagree": 0}}, "r²SCAN+rVV10 against rev-vdW-DF2": {"on_each_member's_sign": {"agree": 2, "disagree": 0}, "on_each_pair's_order": {"agree": 1, "disagree": 0}, "mean_difference": 0.17, "mean_absolute_difference_as_percent_of_the_mean_size": 8.4, "mean_absolute_difference_in_changes_between_members_as_percent_of_their_mean_size": 8.7}, "optB88-vdW against rev-vdW-DF2": {"on_each_member's_sign": {"agree": 2, "disagree": 0}, "on_each_pair's_order": {"agree": 1, "disagree": 0}, "mean_difference": -0.055, "mean_absolute_difference_as_percent_of_the_mean_size": 2.7, "mean_absolute_difference_in_changes_between_members_as_percent_of_their_mean_size": 6.5}, "RPBE against rev-vdW-DF2": {"on_each_member's_sign": {"agree": 2, "disagree": 0}, "on_each_pair's_order": {"agree": 1, "disagree": 0}, "mean_difference": -0.455, "mean_absolute_difference_as_percent_of_the_mean_size": 22.4, "mean_absolute_difference_in_changes_between_members_as_percent_of_their_mean_size": 2.2}}}]}